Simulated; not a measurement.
{"formula": "Sr3B2S6", "space_group": "C2/m", "property": "band gap", "method": {"name": "HSE06, without phonons or spin–orbit coupling, but for the values that name the coupling", "program": "dft", "known_error": "In our tests on 150 semiconductors to which it gave 1 to 4 eV, HSE06 missed the measured gap by 0.3 eV on average, and was up to about 1 eV too narrow in ionic ones."}, "notes": ["HSE06's band edges were sought on its k-mesh, at points where the ground state's bands lie at or near their edges, and where its own levels pointed to a narrower gap. So a place that symmetry doesn't fix is usually taken from those bands, and is only rough.", "Coordinates of k are in the reciprocal axes of the conventional cell."], "caution": "The crystal's structure or ground state is in some doubt; see the notes after the results.", "structure": {"cell": {"a": 7.123, "b": 6.491, "c": 11.605, "beta": 100.73}, "sites": [["Sr", "2a", 0, 0, 0], ["Sr", "4i", 0.1759, 0, 0.3513], ["B", "4i", 0.2511, 0, 0.761], ["S", "4i", 0.3053, 0, 0.6111], ["S", "8j", 0.1969, 0.2382, 0.8274]], "relaxed_in": "r²SCAN", "starting_structure": "a calculated one from the Alexandria database"}, "values": {"band_gap_eV": 3.01, "gap_type": "indirect", "valence_top_at": "zone-boundary point k = (1, 0, −0.5)", "conduction_bottom_at": "near k = (0.22, 0, −0.44)", "least_direct_gap_eV": 3.24, "least_direct_gap_at": "zone-boundary point k = (1, 0, 0)", "band_gap_with_spin_orbit_eV": 3.0}, "ground_state": {"method": "r²SCAN", "program": "dft", "energy_above_hull_meV_per_atom": 85, "band_gap_eV": 2.49, "magnetic_order": "none"}, "notes_on_the_results": {"notes": ["The gap with spin–orbit coupling is HSE06's, less the 0.01 eV that the coupling takes from the gap in r²SCAN on this structure.", "The remaining notes are on the crystal's structure and ground state.", "The crystal lies 85 meV per atom above another structure of this formula, a measured one (COD 1510829) in space group C2/c."]}, "run_times": {"this_property": ["HSE06 single point with band energies (11 atoms, 36 k-points, bands at 5 k-points): 10 s on 16 vCPUs (AMD EPYC).", "r²SCAN+SOC single point with band energies (11 atoms, 36 k-points, with a search for the band edges over many further k-points): 17 s on 16 vCPUs (AMD EPYC).", "Together these used 7.2 vCPU-minutes.", "Of these, the runs added for a study of the band edges with spin–orbit coupling (methods run: r²SCAN+SOC) used 4.5 vCPU-minutes.", "A calculation may also rest on runs that weren't added for it."]}}